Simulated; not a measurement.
{"series": "A molecule breaks one of a surface atom's bonds (the proton's relay: none; the surface: β-Si₃N₄(10-10) with 4.5 NH₂ and 4.5 NH per nm²; the site: 1; the bond: to *N (a back bond); the atom's end groups: F; the atom's bonds to the solid: 3)", "what_changes": "the etchant", "about": "These values are gathered from the members' own records, and the series may have further members that aren't given here. A pair of members is compared in the methods that have both. The methods disagree on it if two put it in opposite orders, each by more than any stated margin, and it's otherwise too close to tell if one is within that margin. Signs are counted likewise. A percentage is null where the mean size is within the margin. Agreement between methods doesn't show that they're right.", "quantities": [{"quantity": "the barrier from the lowest earlier minimum on the surface to the saddle, in eV", "methods_and_checks": ["Plane-wave PAW DFT on slabs in VASP 6.6.1, with no zero-point terms. A learned potential proposed the structures, r²SCAN+rVV10 converged them, and any other method is a single point on those. Where 17 saddles from the same search were set against experiments, mostly for small molecules on silicon and metals, r²SCAN+rVV10's energy from the gas was off by 0.38 eV on average (70% of their mean size), and too low in 16. Against seven measured activation energies of eliminations from silanes, halodisilanes and germanes in the gas, r²SCAN+rVV10 with zero-point terms was off by 0.18 eV on average (8%), and missed our mark on the changes between like reactions (0.28 eV off, or about 100% of their mean size). On those molecules ωB97M-V (7%) and CCSD(T) (5%) met our marks. The highest step of one atom's removal didn't predict the measured activation energies of eight whole etches of Si and SiO₂, and missed our mark. Three of those, all by halogens or their atoms, had a stage for which no path to a stable product was found, and the other five were off by 0.8 eV on average (about 80%). These checks, and any counts of repeated searches, are from calculations in our DFT code, another code. The quickest 26 of 28 steps that were searched afresh in both codes had the same sort of outcome, though in one a search found only a part of the path. Their r²SCAN+rVV10 barriers and other energies differed by a mean 0.018 eV (under 2%), and by at most 0.05 eV but for two reaction energies (0.13 and 0.28 eV), whose searches probably found different products. The other 2 weren't compared. RPBE has no dispersion term, so can put a state that dispersion binds, as it does a large adsorbed molecule, far too high. The methods' agreement is therefore also counted without it. A value “on a cluster” is a hybrid's on the slab, corrected to the named method on a cluster that is cut from it, and so isn't independent of that hybrid's."], "members": [{"member": "HCl", "note": "Its own record lists a doubt. In its adsorbed complex a proton is shared or has passed to a base.", "r²SCAN+rVV10": 2.18, "CCSD(T) on a cluster": 2.29, "HSE06-D3(BJ)": 2.24, "rev-vdW-DF2": 2.07, "RPBE": 2.1, "ωB97M-V on a cluster": 2.23}, {"member": "HF", "note": "Its own record lists a doubt.", "r²SCAN+rVV10": 1.87, "CCSD(T) on a cluster": 2.13, "HSE06-D3(BJ)": 1.98, "rev-vdW-DF2": 1.79, "RPBE": 1.87, "ωB97M-V on a cluster": 2.0}, {"member": "H₂O", "note": "Its path reached no stable product."}], "agreement": {"margin": 0.03, "all methods but CCSD(T) on a cluster and RPBE and ωB97M-V on a cluster": {"on_each_member's_sign": {"agree": 2, "disagree": 0}, "on_each_pair's_order": {"agree": 1, "disagree": 0}}, "all methods": {"on_each_member's_sign": {"agree": 2, "disagree": 0}, "on_each_pair's_order": {"agree": 1, "disagree": 0}}, "HSE06-D3(BJ) against r²SCAN+rVV10": {"on_each_member's_sign": {"agree": 2, "disagree": 0}, "on_each_pair's_order": {"agree": 1, "disagree": 0}, "mean_difference": 0.085, "mean_absolute_difference_as_percent_of_the_mean_size": 4.2, "mean_absolute_difference_in_changes_between_members_as_percent_of_their_mean_size": 16.1}, "rev-vdW-DF2 against r²SCAN+rVV10": {"on_each_member's_sign": {"agree": 2, "disagree": 0}, "on_each_pair's_order": {"agree": 1, "disagree": 0}, "mean_difference": -0.095, "mean_absolute_difference_as_percent_of_the_mean_size": 4.7, "mean_absolute_difference_in_changes_between_members_as_percent_of_their_mean_size": 9.7}, "CCSD(T) on a cluster against r²SCAN+rVV10": {"on_each_member's_sign": {"agree": 2, "disagree": 0}, "on_each_pair's_order": {"agree": 1, "disagree": 0}, "mean_difference": 0.185, "mean_absolute_difference_as_percent_of_the_mean_size": 9.1, "mean_absolute_difference_in_changes_between_members_as_percent_of_their_mean_size": 48.4}, "RPBE against r²SCAN+rVV10": {"on_each_member's_sign": {"agree": 2, "disagree": 0}, "on_each_pair's_order": {"agree": 1, "disagree": 0}, "mean_difference": -0.04, "mean_absolute_difference_as_percent_of_the_mean_size": 2.0, "mean_absolute_difference_in_changes_between_members_as_percent_of_their_mean_size": 25.8}, "ωB97M-V on a cluster against r²SCAN+rVV10": {"on_each_member's_sign": {"agree": 2, "disagree": 0}, "on_each_pair's_order": {"agree": 1, "disagree": 0}, "mean_difference": 0.09, "mean_absolute_difference_as_percent_of_the_mean_size": 4.4, "mean_absolute_difference_in_changes_between_members_as_percent_of_their_mean_size": 25.8}}}, {"quantity": "the largest rise on the whole way from the reactants to the products, any desorption included, in eV", "methods_and_checks": ["Plane-wave PAW DFT on slabs in VASP 6.6.1, with no zero-point terms. A learned potential proposed the structures, r²SCAN+rVV10 converged them, and any other method is a single point on those. Where 17 saddles from the same search were set against experiments, mostly for small molecules on silicon and metals, r²SCAN+rVV10's energy from the gas was off by 0.38 eV on average (70% of their mean size), and too low in 16. Against seven measured activation energies of eliminations from silanes, halodisilanes and germanes in the gas, r²SCAN+rVV10 with zero-point terms was off by 0.18 eV on average (8%), and missed our mark on the changes between like reactions (0.28 eV off, or about 100% of their mean size). On those molecules ωB97M-V (7%) and CCSD(T) (5%) met our marks. The highest step of one atom's removal didn't predict the measured activation energies of eight whole etches of Si and SiO₂, and missed our mark. Three of those, all by halogens or their atoms, had a stage for which no path to a stable product was found, and the other five were off by 0.8 eV on average (about 80%). These checks, and any counts of repeated searches, are from calculations in our DFT code, another code. The quickest 26 of 28 steps that were searched afresh in both codes had the same sort of outcome, though in one a search found only a part of the path. Their r²SCAN+rVV10 barriers and other energies differed by a mean 0.018 eV (under 2%), and by at most 0.05 eV but for two reaction energies (0.13 and 0.28 eV), whose searches probably found different products. The other 2 weren't compared. RPBE has no dispersion term, so can put a state that dispersion binds, as it does a large adsorbed molecule, far too high. The methods' agreement is therefore also counted without it. A value “on a cluster” is a hybrid's on the slab, corrected to the named method on a cluster that is cut from it, and so isn't independent of that hybrid's."], "members": [{"member": "HCl", "note": "Its own record lists a doubt. In its adsorbed complex a proton is shared or has passed to a base.", "r²SCAN+rVV10": 2.18, "CCSD(T) on a cluster": 2.29, "HSE06-D3(BJ)": 2.24, "rev-vdW-DF2": 2.07, "RPBE": 2.1, "ωB97M-V on a cluster": 2.23}, {"member": "HF", "note": "Its own record lists a doubt.", "r²SCAN+rVV10": 1.87, "CCSD(T) on a cluster": 2.13, "HSE06-D3(BJ)": 1.98, "rev-vdW-DF2": 1.79, "RPBE": 1.87, "ωB97M-V on a cluster": 2.0}, {"member": "H₂O", "note": "Its path reached no stable product."}], "agreement": {"margin": 0.03, "all methods but CCSD(T) on a cluster and RPBE and ωB97M-V on a cluster": {"on_each_member's_sign": {"agree": 2, "disagree": 0}, "on_each_pair's_order": {"agree": 1, "disagree": 0}}, "all methods": {"on_each_member's_sign": {"agree": 2, "disagree": 0}, "on_each_pair's_order": {"agree": 1, "disagree": 0}}, "HSE06-D3(BJ) against r²SCAN+rVV10": {"on_each_member's_sign": {"agree": 2, "disagree": 0}, "on_each_pair's_order": {"agree": 1, "disagree": 0}, "mean_difference": 0.085, "mean_absolute_difference_as_percent_of_the_mean_size": 4.2, "mean_absolute_difference_in_changes_between_members_as_percent_of_their_mean_size": 16.1}, "rev-vdW-DF2 against r²SCAN+rVV10": {"on_each_member's_sign": {"agree": 2, "disagree": 0}, "on_each_pair's_order": {"agree": 1, "disagree": 0}, "mean_difference": -0.095, "mean_absolute_difference_as_percent_of_the_mean_size": 4.7, "mean_absolute_difference_in_changes_between_members_as_percent_of_their_mean_size": 9.7}, "CCSD(T) on a cluster against r²SCAN+rVV10": {"on_each_member's_sign": {"agree": 2, "disagree": 0}, "on_each_pair's_order": {"agree": 1, "disagree": 0}, "mean_difference": 0.185, "mean_absolute_difference_as_percent_of_the_mean_size": 9.1, "mean_absolute_difference_in_changes_between_members_as_percent_of_their_mean_size": 48.4}, "RPBE against r²SCAN+rVV10": {"on_each_member's_sign": {"agree": 2, "disagree": 0}, "on_each_pair's_order": {"agree": 1, "disagree": 0}, "mean_difference": -0.04, "mean_absolute_difference_as_percent_of_the_mean_size": 2.0, "mean_absolute_difference_in_changes_between_members_as_percent_of_their_mean_size": 25.8}, "ωB97M-V on a cluster against r²SCAN+rVV10": {"on_each_member's_sign": {"agree": 2, "disagree": 0}, "on_each_pair's_order": {"agree": 1, "disagree": 0}, "mean_difference": 0.09, "mean_absolute_difference_as_percent_of_the_mean_size": 4.4, "mean_absolute_difference_in_changes_between_members_as_percent_of_their_mean_size": 25.8}}}, {"quantity": "the saddle's energy from the gas, in eV", "methods_and_checks": ["Plane-wave PAW DFT on slabs in VASP 6.6.1, with no zero-point terms. A learned potential proposed the structures, r²SCAN+rVV10 converged them, and any other method is a single point on those. Where 17 saddles from the same search were set against experiments, mostly for small molecules on silicon and metals, r²SCAN+rVV10's energy from the gas was off by 0.38 eV on average (70% of their mean size), and too low in 16. Against seven measured activation energies of eliminations from silanes, halodisilanes and germanes in the gas, r²SCAN+rVV10 with zero-point terms was off by 0.18 eV on average (8%), and missed our mark on the changes between like reactions (0.28 eV off, or about 100% of their mean size). On those molecules ωB97M-V (7%) and CCSD(T) (5%) met our marks. The highest step of one atom's removal didn't predict the measured activation energies of eight whole etches of Si and SiO₂, and missed our mark. Three of those, all by halogens or their atoms, had a stage for which no path to a stable product was found, and the other five were off by 0.8 eV on average (about 80%). These checks, and any counts of repeated searches, are from calculations in our DFT code, another code. The quickest 26 of 28 steps that were searched afresh in both codes had the same sort of outcome, though in one a search found only a part of the path. Their r²SCAN+rVV10 barriers and other energies differed by a mean 0.018 eV (under 2%), and by at most 0.05 eV but for two reaction energies (0.13 and 0.28 eV), whose searches probably found different products. The other 2 weren't compared. RPBE has no dispersion term, so can put a state that dispersion binds, as it does a large adsorbed molecule, far too high. The methods' agreement is therefore also counted without it. A value “on a cluster” is a hybrid's on the slab, corrected to the named method on a cluster that is cut from it, and so isn't independent of that hybrid's."], "members": [{"member": "HCl", "note": "Its own record lists a doubt. In its adsorbed complex a proton is shared or has passed to a base.", "r²SCAN+rVV10": 0.84, "CCSD(T) on a cluster": 1.07, "HSE06-D3(BJ)": 0.85, "rev-vdW-DF2": 0.78, "RPBE": 1.29, "ωB97M-V on a cluster": 0.94}, {"member": "HF", "note": "Its own record lists a doubt.", "r²SCAN+rVV10": 0.92, "CCSD(T) on a cluster": 1.25, "HSE06-D3(BJ)": 1.08, "rev-vdW-DF2": 0.86, "RPBE": 1.27, "ωB97M-V on a cluster": 1.09}, {"member": "H₂O", "note": "Its path reached no stable product."}], "agreement": {"margin": 0.03, "all methods but CCSD(T) on a cluster and RPBE and ωB97M-V on a cluster": {"on_each_member's_sign": {"agree": 2, "disagree": 0}, "on_each_pair's_order": {"agree": 1, "disagree": 0}}, "all methods": {"on_each_member's_sign": {"agree": 2, "disagree": 0}, "on_each_pair's_order": {"agree": 0, "disagree": 0, "too_close_to_tell": 1}}, "HSE06-D3(BJ) against r²SCAN+rVV10": {"on_each_member's_sign": {"agree": 2, "disagree": 0}, "on_each_pair's_order": {"agree": 1, "disagree": 0}, "mean_difference": 0.085, "mean_absolute_difference_as_percent_of_the_mean_size": 9.7, "mean_absolute_difference_in_changes_between_members_as_percent_of_their_mean_size": 187.5}, "rev-vdW-DF2 against r²SCAN+rVV10": {"on_each_member's_sign": {"agree": 2, "disagree": 0}, "on_each_pair's_order": {"agree": 1, "disagree": 0}, "mean_difference": -0.06, "mean_absolute_difference_as_percent_of_the_mean_size": 6.8, "mean_absolute_difference_in_changes_between_members_as_percent_of_their_mean_size": 0.0}, "CCSD(T) on a cluster against r²SCAN+rVV10": {"on_each_member's_sign": {"agree": 2, "disagree": 0}, "on_each_pair's_order": {"agree": 1, "disagree": 0}, "mean_difference": 0.28, "mean_absolute_difference_as_percent_of_the_mean_size": 31.8, "mean_absolute_difference_in_changes_between_members_as_percent_of_their_mean_size": 125.0}, "RPBE against r²SCAN+rVV10": {"on_each_member's_sign": {"agree": 2, "disagree": 0}, "on_each_pair's_order": {"agree": 0, "disagree": 0, "too_close_to_tell": 1}, "mean_difference": 0.4, "mean_absolute_difference_as_percent_of_the_mean_size": 45.5, "mean_absolute_difference_in_changes_between_members_as_percent_of_their_mean_size": 125.0}, "ωB97M-V on a cluster against r²SCAN+rVV10": {"on_each_member's_sign": {"agree": 2, "disagree": 0}, "on_each_pair's_order": {"agree": 1, "disagree": 0}, "mean_difference": 0.135, "mean_absolute_difference_as_percent_of_the_mean_size": 15.3, "mean_absolute_difference_in_changes_between_members_as_percent_of_their_mean_size": 87.5}}}, {"quantity": "the adsorption energy, in eV", "methods_and_checks": ["Plane-wave PAW DFT on slabs in VASP 6.6.1, with no zero-point terms. A learned potential proposed the structures, r²SCAN+rVV10 converged them, and any other method is a single point on those. Where 17 saddles from the same search were set against experiments, mostly for small molecules on silicon and metals, r²SCAN+rVV10's energy from the gas was off by 0.38 eV on average (70% of their mean size), and too low in 16. Against seven measured activation energies of eliminations from silanes, halodisilanes and germanes in the gas, r²SCAN+rVV10 with zero-point terms was off by 0.18 eV on average (8%), and missed our mark on the changes between like reactions (0.28 eV off, or about 100% of their mean size). On those molecules ωB97M-V (7%) and CCSD(T) (5%) met our marks. The highest step of one atom's removal didn't predict the measured activation energies of eight whole etches of Si and SiO₂, and missed our mark. Three of those, all by halogens or their atoms, had a stage for which no path to a stable product was found, and the other five were off by 0.8 eV on average (about 80%). These checks, and any counts of repeated searches, are from calculations in our DFT code, another code. The quickest 26 of 28 steps that were searched afresh in both codes had the same sort of outcome, though in one a search found only a part of the path. Their r²SCAN+rVV10 barriers and other energies differed by a mean 0.018 eV (under 2%), and by at most 0.05 eV but for two reaction energies (0.13 and 0.28 eV), whose searches probably found different products. The other 2 weren't compared. RPBE has no dispersion term, so can put a state that dispersion binds, as it does a large adsorbed molecule, far too high. The methods' agreement is therefore also counted without it. A value “on a cluster” is a hybrid's on the slab, corrected to the named method on a cluster that is cut from it, and so isn't independent of that hybrid's."], "members": [{"member": "HCl", "note": "Its own record lists a doubt. In its adsorbed complex a proton is shared or has passed to a base.", "r²SCAN+rVV10": -1.33, "CCSD(T) on a cluster": -1.22, "HSE06-D3(BJ)": -1.38, "rev-vdW-DF2": -1.3, "RPBE": -0.81, "ωB97M-V on a cluster": -1.29}, {"member": "HF", "note": "Its own record lists a doubt.", "r²SCAN+rVV10": -0.95, "CCSD(T) on a cluster": -0.89, "HSE06-D3(BJ)": -0.91, "rev-vdW-DF2": -0.92, "RPBE": -0.61, "ωB97M-V on a cluster": -0.91}, {"member": "H₂O", "r²SCAN+rVV10": -0.67, "CCSD(T) on a cluster": -0.63, "HSE06-D3(BJ)": -0.65, "rev-vdW-DF2": -0.65, "RPBE": -0.31, "ωB97M-V on a cluster": -0.64}], "agreement": {"margin": 0.03, "all methods but CCSD(T) on a cluster and RPBE and ωB97M-V on a cluster": {"on_each_member's_sign": {"agree": 3, "disagree": 0}, "on_each_pair's_order": {"agree": 3, "disagree": 0}}, "all methods": {"on_each_member's_sign": {"agree": 3, "disagree": 0}, "on_each_pair's_order": {"agree": 3, "disagree": 0}}, "HSE06-D3(BJ) against r²SCAN+rVV10": {"on_each_member's_sign": {"agree": 3, "disagree": 0}, "on_each_pair's_order": {"agree": 3, "disagree": 0}, "mean_difference": 0.00333, "mean_absolute_difference_as_percent_of_the_mean_size": 3.7, "mean_absolute_difference_in_changes_between_members_as_percent_of_their_mean_size": 13.6}, "rev-vdW-DF2 against r²SCAN+rVV10": {"on_each_member's_sign": {"agree": 3, "disagree": 0}, "on_each_pair's_order": {"agree": 3, "disagree": 0}, "mean_difference": 0.0267, "mean_absolute_difference_as_percent_of_the_mean_size": 2.7, "mean_absolute_difference_in_changes_between_members_as_percent_of_their_mean_size": 1.5}, "CCSD(T) on a cluster against r²SCAN+rVV10": {"on_each_member's_sign": {"agree": 3, "disagree": 0}, "on_each_pair's_order": {"agree": 3, "disagree": 0}, "mean_difference": 0.07, "mean_absolute_difference_as_percent_of_the_mean_size": 7.1, "mean_absolute_difference_in_changes_between_members_as_percent_of_their_mean_size": 10.6}, "RPBE against r²SCAN+rVV10": {"on_each_member's_sign": {"agree": 3, "disagree": 0}, "on_each_pair's_order": {"agree": 3, "disagree": 0}, "mean_difference": 0.407, "mean_absolute_difference_as_percent_of_the_mean_size": 41.4, "mean_absolute_difference_in_changes_between_members_as_percent_of_their_mean_size": 27.3}, "ωB97M-V on a cluster against r²SCAN+rVV10": {"on_each_member's_sign": {"agree": 3, "disagree": 0}, "on_each_pair's_order": {"agree": 3, "disagree": 0}, "mean_difference": 0.0367, "mean_absolute_difference_as_percent_of_the_mean_size": 3.7, "mean_absolute_difference_in_changes_between_members_as_percent_of_their_mean_size": 1.5}}}, {"quantity": "the reaction energy, in eV", "methods_and_checks": ["Plane-wave PAW DFT on slabs in VASP 6.6.1, with no zero-point terms. A learned potential proposed the structures, r²SCAN+rVV10 converged them, and any other method is a single point on those. Where 17 saddles from the same search were set against experiments, mostly for small molecules on silicon and metals, r²SCAN+rVV10's energy from the gas was off by 0.38 eV on average (70% of their mean size), and too low in 16. Against seven measured activation energies of eliminations from silanes, halodisilanes and germanes in the gas, r²SCAN+rVV10 with zero-point terms was off by 0.18 eV on average (8%), and missed our mark on the changes between like reactions (0.28 eV off, or about 100% of their mean size). On those molecules ωB97M-V (7%) and CCSD(T) (5%) met our marks. The highest step of one atom's removal didn't predict the measured activation energies of eight whole etches of Si and SiO₂, and missed our mark. Three of those, all by halogens or their atoms, had a stage for which no path to a stable product was found, and the other five were off by 0.8 eV on average (about 80%). These checks, and any counts of repeated searches, are from calculations in our DFT code, another code. The quickest 26 of 28 steps that were searched afresh in both codes had the same sort of outcome, though in one a search found only a part of the path. Their r²SCAN+rVV10 barriers and other energies differed by a mean 0.018 eV (under 2%), and by at most 0.05 eV but for two reaction energies (0.13 and 0.28 eV), whose searches probably found different products. The other 2 weren't compared. RPBE has no dispersion term, so can put a state that dispersion binds, as it does a large adsorbed molecule, far too high. The methods' agreement is therefore also counted without it. A value “on a cluster” is a hybrid's on the slab, corrected to the named method on a cluster that is cut from it, and so isn't independent of that hybrid's."], "members": [{"member": "HCl", "note": "Its own record lists a doubt. In its adsorbed complex a proton is shared or has passed to a base. It's to the lowest product found. The path's own is +0.45 eV in r²SCAN+rVV10. ", "r²SCAN+rVV10": -0.11, "HSE06-D3(BJ)": -0.05, "rev-vdW-DF2": -0.13, "RPBE": 0.31}, {"member": "HF", "note": "Its own record lists a doubt. It's to the lowest product found. The path's own is -0.49 eV in r²SCAN+rVV10.", "r²SCAN+rVV10": -0.69, "HSE06-D3(BJ)": -0.49, "rev-vdW-DF2": -0.61, "RPBE": -0.3}, {"member": "H₂O", "note": "Its path reached no stable product."}], "agreement": {"margin": 0.03, "all methods but RPBE": {"on_each_member's_sign": {"agree": 2, "disagree": 0}, "on_each_pair's_order": {"agree": 1, "disagree": 0}}, "all methods": {"on_each_member's_sign": {"agree": 1, "disagree": 1}, "on_each_pair's_order": {"agree": 1, "disagree": 0}}, "HSE06-D3(BJ) against r²SCAN+rVV10": {"on_each_member's_sign": {"agree": 2, "disagree": 0}, "on_each_pair's_order": {"agree": 1, "disagree": 0}, "mean_difference": 0.13, "mean_absolute_difference_as_percent_of_the_mean_size": 32.5, "mean_absolute_difference_in_changes_between_members_as_percent_of_their_mean_size": 24.1}, "rev-vdW-DF2 against r²SCAN+rVV10": {"on_each_member's_sign": {"agree": 2, "disagree": 0}, "on_each_pair's_order": {"agree": 1, "disagree": 0}, "mean_difference": 0.03, "mean_absolute_difference_as_percent_of_the_mean_size": 12.5, "mean_absolute_difference_in_changes_between_members_as_percent_of_their_mean_size": 17.2}, "RPBE against r²SCAN+rVV10": {"on_each_member's_sign": {"agree": 1, "disagree": 1}, "on_each_pair's_order": {"agree": 1, "disagree": 0}, "mean_difference": 0.405, "mean_absolute_difference_as_percent_of_the_mean_size": 101.3, "mean_absolute_difference_in_changes_between_members_as_percent_of_their_mean_size": 5.2}}}]}